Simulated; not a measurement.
{"formula": "Mn2CrGe", "space_group": "Fm-3m", "property": "magnetocrystalline anisotropy and orbital moments", "method": {"name": "r²SCAN with spin–orbit coupling, by second variation with a local stand-in for r²SCAN's exchange–correlation kernel in the spins' response", "program": "dft", "known_error": "We haven't tested its orbital moments against measurements."}, "notes": ["In the calculated order, spins are opposed in all of the Cr–Mn pairs at 2.67 Å and in none of the Mn–Mn pairs at 3.08 Å. The real crystal's pattern can be another.", "Orbital moments are means over a site's atoms, within atomic spheres, in second variation, and positive where parallel to the atom's spin.", "The finest k-mesh has 729 points, with 45 empty bands and a smearing of 0.1 eV.", "The remaining notes are on the crystal's structure and ground state.", "r²SCAN puts the magnetic metals Cr, Fe and Co too low in energy beside many of their compounds, so one that has been made can seem unstable, most of all where that element is among its competing phases.", "r²SCAN can give a metal moments that are too large, or that the real one lacks, and can choose the wrong order.", "r²SCAN's large moments on Mn made several metals' volumes over 5% too large in our tests."], "values": {"anisotropy_constant_MJ_per_m3": null, "spin_magnetisation_T": 0.8, "orbital_moments_μB": {"spins along a": {"Mn": 0.007, "Cr": -0.015}}}, "structure": {"cell": {"a": 6.163}, "sites": [["Mn", "8c", 0.25, 0.25, 0.25], ["Cr", "4a", 0, 0, 0], ["Ge", "4b", 0.5, 0.5, 0.5]], "relaxed_in": "r²SCAN", "starting_structure": "a calculated one from the Alexandria database"}, "ground_state": {"method": "r²SCAN", "program": "dft", "energy_above_hull_meV_per_atom": 68, "magnetic_order": "ferrimagnetic"}, "notes_on_the_results": {"notes": ["Spin–orbit coupling is added to the collinear state by second variation. In r²SCAN the spin moments within atomic spheres are Mn 3.75, Cr −3.34 μB.", "The crystal and its order are cubic, so to second order in the coupling no direction is favoured. The fourth-order constant that is left isn't calculated. In a metal it is usually some hundredths of a MJ/m³, but can be much more where an atom has a large orbital moment."]}, "run_times": {"this_property": ["r²SCAN single point with force-theorem magnetic anisotropy (4 atoms, 9×9×9 k-mesh, spin-polarised): 16 s on 4 vCPUs (Intel Xeon)."]}}